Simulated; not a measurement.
{"formula": "Sr2CoWO6", "space_group": "C2/m", "property": "magnetic ground state among collinear orders", "method": {"name": "r²SCAN+U (U = 2.3 eV on Co and 3 eV on W)", "program": "dft", "known_error": "On oxides and halides with a U in our tests, it told rightly whether a magnet has a net moment or is an antiferromagnet in 158 of 184, missed measured ordered moments by 0.3 μB on average, and gave an order to 10 of 11 that really have none. Its competing phases and elements may have used one too. Put on one zero, their energies agreed within 0.13 meV per atom in nine of ten, but about one magnetic run in fifty ended in another state."}, "notes": ["The moments are spins alone, and a site's is that within a sphere whose radius is about 0.4 of its atom's shortest bond.", "The values with spin–orbit coupling rest on a further run, with no atom moved and the spins started along c. All the others leave it out.", "A measured crystal that otherwise matches it is reported with a distortion to a lower symmetry, which the calculated one lacks.", "In our tests on oxides, the gap in r²SCAN with a U missed measured ones by 0.5 eV on average, and was about as often too wide as too narrow.", "With a U, an order of the d orbitals can distort a crystal far more than it really does."], "caution": "Some of these results are doubtful; see the notes after them.", "structure": {"cell": {"a": 9.717, "b": 5.596, "c": 5.647, "beta": 125.52}, "sites": [["Sr", "4i", 0.2512, 0, 0.7556], ["Co", "2a", 0, 0, 0], ["W", "2d", 0, 0.5, 0.5], ["O", "4i", 0.2608, 0, 0.3175], ["O", "8j", 0.03, 0.2595, 0.7683]], "relaxed_in": "r²SCAN+U (U = 2.3 eV on Co and 3 eV on W)", "starting_structure": "a calculated one from the Materials Project"}, "values": {"magnetic_order": "antiferromagnetic", "kind_of_order_is_decided_in_this_method": true, "net_moment_μB_per_formula_unit": 0.0, "site_moments_μB": {"Co": [2.62, -2.62]}, "with_spin_orbit": {"sizes_of_spin_moments_μB": {"Co": 2.62}}, "without_it_on_the_same_k_points": {"sizes_of_spin_moments_μB": {"Co": 2.62}}, "list_of_orders": [{"order": "the ground state's order (spins opposed in 2/5 of the Co–Co pairs at 5.60 Å and all at 5.65 Å)", "energy_meV_per_magnetic_atom": -8.9}, {"order": "spins opposed in 3/5 of the Co–Co pairs at 5.60 Å and none at 5.65 Å", "energy_meV_per_magnetic_atom": -8.7}, {"order": "spins opposed in 4/5 of the Co–Co pairs at 5.60 Å and none at 5.65 Å", "energy_meV_per_magnetic_atom": -0.6}, {"order": "spins opposed in 3/5 of the Co–Co pairs at 5.60 Å and all at 5.65 Å", "energy_meV_per_magnetic_atom": -0.4}, {"order": "parallel spins", "energy_meV_per_magnetic_atom": 0}]}, "ground_state": {"method": "r²SCAN+U", "program": "dft", "energy_above_hull_meV_per_atom": 0}, "notes_on_the_results": {"notes": ["By their coarse meshes of k-points, the list's energies can be several meV off.", "The crystal's relaxation began in space group Fm-3m with 10 atoms in the primitive cell, and didn't keep that symmetry.", "Spins are opposed in 2/5 of the Co–Co pairs at 5.60 Å and in all at 5.65 Å.", "This is the lowest state found from seven collinear starts. The list's distances and energies, per Co, are from rougher runs with fewer k-points, on the structure relaxed from parallel spins. With the full k-points, and relaxed only where that promised a gain, this state lies 8.8 meV per Co below parallel spins. Relaxing this order promised next to no gain, so its structure is the one to which the parallel start relaxed. The list leaves out the state without moments, which lies at +2211.", "The electrons with a U may settle in several states, and this is the lowest that a search found in this cell. The orbitals with a U have less symmetry than the starting structure, and the atoms were free to follow. A run that starts from free atoms' orbitals, with high parallel spins, ends instead in a metal. That lies 89 meV per atom above the lowest state that a search of the orbitals finds, with both on a starting guess that a learned potential had relaxed and DFT hadn't."]}}